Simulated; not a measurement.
{"formula": "Ba3ScIrO6", "space_group": "R-3c", "property": "electric field gradients and quadrupole couplings", "method": {"name": "r²SCAN", "program": "dft", "known_error": "These runs use's own PAW data, which differ from the ground state's."}, "notes": ["The gradients are for atoms at rest. Vzz is the tensor's principal value of largest size. A coupling is the size of eQVzz/h, for the isotope's tabulated quadrupole moment Q (Stone, IAEA, INDC(NDS)-0833, 2021).", "Spin–orbit coupling is left out, which can move the gradients at and beside Ir. In our tests it moved some heavy elements' by next to nothing, and Bi's in Bi₂Se₃ by over half.", "The remaining notes are on the crystal's structure and ground state.", "In our tests on compounds of Rh, Ir, Pd, Pt or Au with oxygen or a halogen, the gap in r²SCAN was typically 30 to 50% narrower than HSE06's, which may itself be too wide.", "With spin–orbit coupling a gap in r²SCAN is usually too narrow, so it needn't be nearer the real one than the gap without."], "structure": {"cell": {"a": 10.187, "c": 11.353}, "sites": [["Ba", "18e", 0.3679, 0, 0.25], ["Sc", "6a", 0, 0, 0.25], ["Ir", "6b", 0, 0, 0], ["O", "36f", 0.0181, 0.1633, 0.3789]], "relaxed_in": "r²SCAN", "starting_structure": "a guess, made by putting other elements into another crystal's structure, and relaxing or resizing it with learned potentials"}, "values": {"sites": {"Ba": {"Vzz_1e21_V_per_m2": 11.8, "asymmetry": 0.05, "isotope": "137Ba", "quadrupole_coupling_size_MHz": 67.3, "highest_NQR_line_MHz": 33.7}, "Sc": {"Vzz_1e21_V_per_m2": -5.76, "asymmetry": 0.0, "isotope": "45Sc", "quadrupole_coupling_size_MHz": 30.6, "highest_NQR_line_MHz": 6.56}, "Ir": {"Vzz_1e21_V_per_m2": 3.35, "asymmetry": 0.0, "Vzz_axis": "along c", "isotope": "191Ir", "quadrupole_coupling_size_MHz": 66.1, "highest_NQR_line_MHz": 33.1}, "O": {"Vzz_1e21_V_per_m2": 7.85, "asymmetry": 0.11, "isotope": "17O", "quadrupole_coupling_size_MHz": 4.86, "highest_NQR_line_MHz": 1.45}}}, "ground_state": {"method": "r²SCAN", "program": "dft", "energy_above_hull_meV_per_atom": 0, "magnetic_order": "none"}, "notes_on_the_results": {"notes": ["By Löwdin's projections in the DFT code, Ir's d orbitals hold 7.35 electrons, and dxy + dx²−y² − (dxz + dyz)/2 − dz² is +0.27, with z along the axis of Vzz. These counts move charge from anions to cations, so they compare only between sites with like neighbours, and to about 0.03 electron. A positive imbalance makes Vzz more positive, but uneven p orbitals, which aren't counted, often outweigh it.", "The gradient at Ir is less sure than the known error says."]}, "run_times": {"this_property": ["r²SCAN single point with electric field gradients (22 atoms, 128 k-points): 40 s on 4 vCPUs (Intel Xeon).", "r²SCAN single point (22 atoms, 128 k-points): 33 s on 4 vCPUs (AMD EPYC).", "Together these used 4.9 vCPU-minutes."]}}